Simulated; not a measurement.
{"formula": "LaMgIrGe2", "space_group": "I-4m2", "property": "orbital make-up of the electronic states", "method": {"name": "r²SCAN, with Löwdin's projections of the states", "program": "our DFT code", "known_error": "In our tests on 61 crystals, our DFT code and VASP agreed within 0.05 eV on a centre and 1 point on a share nine times in ten, but another choice of orbitals often changes a share by 10 to 60% of itself, and typically moves a centre by 0.1 eV, or by 0.3 for an early metal's d and 0.7 for a metal's p."}, "notes": ["Our DFT code projects the states on free atoms' orbitals, made orthogonal by Löwdin's method, and our own script averages over energy, so counts and shares are approximate.", "A shell's centre is the mean energy of the middle 80% of its filled states, over all its element's atoms, and its marks are the means around their 10% and 90% points. Its count includes its share of the bonds, so a formally empty shell has one too.", "Energies are from the Fermi level, and states are counted down to −12 eV, or −17 for La 5d, Ge 4s and Ge 4p. A shell may have gaps between its marks, so its centre is a mean and needn't be a level. Weight in a distant band can pull a mark far out, and the centre too.", "Densities of states are of both spins, and are converged to about 5%, except beside narrow peaks and in dips. Those at the Fermi level are averaged over about 0.1 eV, so beside a steep edge they take in its tail.", "The rest of the states lies in shells that aren't named, such as most elements' outer s, or in no orbital, as between the atoms. Most metals' empty p shells aren't projected on, so their neighbours' counts and shares take in part of that weight.", "The d shell of La is wide enough to take in part of the neighbours' states, so its weight in the filled states and at the Fermi level can be too high.", "The f shell of La is empty in the free atom, so its count is mixed in from other states, and its weight in the filled states and at the Fermi level depends much on the projection.", "These states are calculated without spin–orbit coupling, which would split Ir 5d."], "structure": {"cell": {"a": 4.202, "c": 11.14}, "sites": [["La", "2a", 0, 0, 0], ["Mg", "2c", 0, 0.5, 0.25], ["Ir", "2d", 0, 0.5, 0.75], ["Ge", "4e", 0, 0, 0.3843]], "relaxed_in": "r²SCAN", "starting_structure": "a calculated one from the Alexandria database"}, "values": {"filled_shells": {"La 5d": {"electrons_per_atom": 2.3, "centre_eV": -2.35, "lower_mark_eV": -7.9, "upper_mark_eV": -0.3}, "La 4f": {"electrons_per_atom": 0.2, "centre_eV": -1.77, "lower_mark_eV": -5.3, "upper_mark_eV": -0.3}, "Ir 5d": {"electrons_per_atom": 8.2, "centre_eV": -2.38, "lower_mark_eV": -4.1, "upper_mark_eV": -0.7}, "Ge 4s": {"electrons_per_atom": 1.4, "centre_eV": -8.96, "lower_mark_eV": -10.2, "upper_mark_eV": -4.7}, "Ge 4p": {"electrons_per_atom": 3.2, "centre_eV": -3.03, "lower_mark_eV": -6.1, "upper_mark_eV": -0.7}}, "states_at_the_fermi_level_per_eV_per_atom": 0.37, "mean_states_per_eV_per_atom_in_ranges_from_the_fermi_level": {"−1.5 to 0 eV": 0.75, "−0.3 to 0 eV": 0.59, "0 to 0.3 eV": 0.34, "0 to 1.5 eV": 0.28}, "shares_at_the_fermi_level_percent": {"Ir 5d": 32, "La 5d": 31, "Ge 4p": 24, "La 4f": 3, "Ge 4s": 2, "the rest": 7}, "states_at_the_fermi_level_per_eV_per_atom_of_its_element": {"La 5d": 0.58, "La 4f": 0.055, "Ir 5d": 0.6, "Ge 4s": 0.023, "Ge 4p": 0.23}}, "ground_state": {"method": "r²SCAN", "program": "our DFT code", "energy_above_hull_meV_per_atom": 50, "magnetic_order": "none"}, "notes_on_the_results": {"notes": ["Within 1.5 eV of the Fermi level the density of states, per eV and atom and averaged over about 0.1 eV, is highest (1.01) at −1.35 eV. It stays above half of that from −1.53 to −0.12 eV, which reaches beyond those 1.5 eV. Within 1.5 eV of the Fermi level it is lowest (0.20) at +0.80 eV."]}, "run_times": {"this_property": ["Our DFT code, r²SCAN single point with density of states (5 atoms, 9×9×9 k-mesh, 17×17×17 k-mesh for the density of states): 60 s on 4 vCPUs (AMD EPYC)."]}}